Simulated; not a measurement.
{"formula": "Lu5In3", "space_group": "P6_3/mcm", "property": "relaxed structure and ground state", "method": {"name": "PBE", "program": "VASP 6.6.1", "in_general": "The crystal is relaxed with density functional theory in VASP, a plane-wave PAW code, using PBE, a GGA functional, with spin. DFT starts from a learned potential's guess (PET-MAD or PET-OMat) where that lies near the starting structure, and from the starting structure too where the guess goes far. A few collinear magnetic orders are tried wherever a moment survives, and the relaxation keeps the starting symmetry unless such an order lowers it. All this is at 0 K, for perfectly ordered crystals, without zero-point energy, spin–orbit coupling, a Hubbard U or long-range dispersion forces. VASP gives the energies, forces and stresses, and our own optimiser moves the atoms and the cell, with the stress corrected for the finite cutoff."}, "structure": {"cell": {"a": 8.891, "c": 6.386}, "sites": [["Lu", "4d", "1/3", "2/3", 0], ["Lu", "6g", 0.2353, 0, 0.25], ["In", "6g", 0.5991, 0, 0.25]], "relaxed_in": "PBE", "starting_structure": "a calculated one from the Materials Project", "before_relaxation": {"space_group": "P6_3/mcm", "cell": {"a": 8.863, "c": 6.501}, "sites": [["Lu", "4d", "1/3", "2/3", 0], ["Lu", "6g", 0.2491, 0, 0.25], ["In", "6g", 0.6073, 0, 0.25]]}}, "values": {"volume_Å3_per_atom": 27.32, "density_g_per_cm3": 9.26, "formation_energy_eV_per_atom": -0.336, "band_gap_eV": 0.0, "magnetic_order": "none"}, "notes_on_the_results": {"notes": ["Relaxed Lu₅In₃: space group P6_3/mcm, 16 atoms in the primitive cell, 27.32 Å³ per atom, 9.26 g/cm³", "Neighbours: Lu1 has 6 In at 3.15 Å and 8 Lu (2 at 3.19 and 6 at 3.83 Å). Lu2 has 5 In (2 at 3.10, 1 at 3.23 and 2 at 3.52 Å) and 10 Lu (2 at 3.62, 4 at 3.82 and 4 at 3.83 Å). In has 9 Lu at 3.10 to 3.52 Å and 2 In at 3.65 Å.", "Formation energy: −0.336 eV per atom, from hcp Lu (space group P6_3/mmc) and tetragonal In (space group I4/mmm).", "Magnetism: no moments. No lower state came from starting with parallel or opposed spins.", "Band gap (PBE): none, so it is a metal. The density of states at the Fermi level, averaged over about 0.1 eV, is 1.16 per eV per atom."]}, "run_times": {"this_calculation": ["VASP, PBE single point, 10 runs: from 71 s (16 atoms, 12 k-points, spin-polarised, light settings) to 60 min (32 atoms, 36 k-points, spin-polarised, light settings) on 32 vCPUs, summing to 91 min.", "The learned potential PET-OMat, finite-difference Hessian to precondition DFT's relaxation (16 atoms): 7 s on 4 vCPUs (AMD EPYC).", "VASP, PBE relaxation (16 atoms, 80 k-points, 3 steps): 5.6 min on 32 vCPUs (AMD EPYC).", "VASP, PBE single point with band energies (16 atoms, 150 k-points, bands at 47 k-points): 13 min on 32 vCPUs (AMD EPYC).", "Together these used 58 vCPU-hours."]}}